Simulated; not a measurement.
{"formula": "BaPtSn2", "space_group": "Cmcm", "property": "electric field gradients and quadrupole couplings", "method": {"name": "r²SCAN", "program": "dft", "known_error": "These runs use's own PAW data, which differ from the ground state's."}, "notes": ["The gradients are for atoms at rest. Vzz is the tensor's principal value of largest size. A coupling is the size of eQVzz/h, for the isotope's tabulated quadrupole moment Q (Stone, IAEA, INDC(NDS)-0833, 2021).", "Spin–orbit coupling is left out, which can move the gradients at and beside Pt and Sn. In our tests it moved some heavy elements' by next to nothing, and Bi's in Bi₂Se₃ by over half.", "We haven't compared a gradient at Pt with measurement, so the known error doesn't cover it."], "caution": "Some of these results are doubtful; see the notes after them.", "values": {"sites": {"Ba": {"Vzz_1e21_V_per_m2": 9.14, "asymmetry": 0.98, "isotope": "137Ba", "quadrupole_coupling_size_MHz": 52.2, "highest_NQR_line_MHz": 30.0}, "Pt": {"Vzz_1e21_V_per_m2": 8.87, "asymmetry": 0.97, "Vzz_axis": "along b"}, "Sn": {"Vzz_1e21_V_per_m2": 7.55, "asymmetry": 0.29}}}, "structure": {"cell": {"a": 4.422, "b": 12.927, "c": 7.716}, "sites": [["Ba", "4c", 0, 0.055, 0.25], ["Pt", "4c", 0, 0.7837, 0.25], ["Sn", "8f", 0, 0.3354, 0.0511]], "relaxed_in": "r²SCAN", "starting_structure": "a calculated one from the Alexandria database"}, "ground_state": {"method": "r²SCAN", "program": "dft", "energy_above_hull_meV_per_atom": 0, "magnetic_order": "none"}, "notes_on_the_results": {"notes": ["By Löwdin's projections in the DFT code, Pt's d orbitals hold 9.08 electrons, and dxy + dx²−y² − (dxz + dyz)/2 − dz² is −0.13, with z along the axis of Vzz. These counts move charge from anions to cations, so they compare only between sites with like neighbours, and to about 0.03 electron. A positive imbalance makes Vzz more positive, but uneven p orbitals, which aren't counted, often outweigh it.", "The gradient at Pt is what is left of large parts that cancel.", "At Ba and Sn, a coarser mesh of k-points may change the gradient by up to a quarter, or by 0.04 × 10²¹ V/m² where it is small.", "Where the asymmetry is near 1, Vzz's sign and axis say little."]}, "run_times": {"this_property": ["r²SCAN single point with electric field gradients (8 atoms, 1,920 k-points): 75 s on 4 vCPUs (Intel Xeon).", "r²SCAN single point with electric field gradients on a coarser k-mesh as a check (8 atoms, 900 k-points): 58 s on 4 vCPUs (Intel Xeon).", "r²SCAN single point (8 atoms, 384 k-points): 47 s on 4 vCPUs (AMD EPYC).", "Together these used 12 vCPU-minutes."]}}